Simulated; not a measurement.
{"formula": "BaZnSn2F8", "space_group": "P-1", "property": "phonon spectrum", "method": {"name": "harmonic phonons by finite displacements in r²SCAN+rVV10", "program": "Our DFT code for the forces and phonopy 4.13 for the dynamical matrices, with our own scripts for the force constants, their interpolation and the sums", "known_error": "In our tests of r²SCAN, 11 of 136 crystals with a measured structure had an imaginary mode, and in 7 crystals whose lowest mode was at 20i to 73i cm⁻¹, VASP's lay within 9 cm⁻¹ of it. Those tests had phonopy's usual interpolation, and not this one, which hasn't been tested against measurement. It's least sure for the softest sound waves, which it can make too stiff or too soft, above all in layers, chains or molecules."}, "notes": ["The force constants are from frozen waves at 8 distinct wavevectors, on a superlattice that is at least 8 Å across.", "The LO–TO splitting is from Born charges and ε∞ found by perturbation theory in our DFT code with r²SCAN.", "The optical frequencies at Γ are without the shift of the longitudinal modes.", "The zone's boundary is listed only where a wave doubles the cell.", "A negative frequency is an imaginary one.", "Wavevectors q are in the reciprocal axes of the conventional cell.", "The values leave out spin–orbit coupling.", "The remaining notes are on the crystal's structure and ground state.", "The gap of a halide in r²SCAN+rVV10 is typically 25 to 35% too narrow, by our tests."], "caution": "Some of these results are doubtful; see the notes after them.", "values": {"has_imaginary_modes": true, "most_imaginary_frequency_cm-1": -37, "most_imaginary_at": "q = (1/2, 1/2, 1/2)", "highest_frequency_cm-1": 476, "optical_frequencies_at_gamma_cm-1": [31, 50, 54, 66, 78, 91, 105, 107, 119, 137, 143, 144, 162, 172, 179, 181, 200, 205, 212, 221, 227, 264, 270, 274, 279, 285, 315, 341, 343, 373, 402, 433, 439], "highest_longitudinal_frequency_at_gamma_cm-1": 476, "frequencies_at_zone_boundary_cm-1": {"q = (1/2, 1/2, 1/2)": [-37, -25, 48, 63, 66, 73, 76, 92, 100, 102, 114, 122, 124, 132, 153, 156, 167, 183, 185, 197, 204, 229, 231, 258, 268, 277, 297, 297, 318, 320, 336, 374, 404, 414, 437, 441], "q = (1/2, 0, 0)": [-27, 29, 39, 55, 63, 71, 80, 85, 85, 104, 111, 116, 130, 140, 160, 172, 178, 181, 185, 198, 210, 222, 228, 255, 266, 281, 285, 295, 316, 337, 338, 382, 384, 411, 434, 439], "q = (1/2, 0, 1/2)": [-25, -5, 49, 68, 69, 71, 84, 84, 93, 97, 104, 110, 136, 152, 155, 168, 170, 186, 189, 200, 205, 217, 230, 241, 259, 277, 305, 308, 310, 324, 336, 366, 387, 430, 437, 439], "q = (1/2, 1/2, 0)": [-16, 10, 28, 46, 59, 64, 82, 86, 91, 106, 114, 127, 128, 140, 142, 160, 175, 189, 191, 191, 206, 216, 239, 239, 270, 284, 287, 316, 318, 328, 331, 387, 399, 403, 434, 440], "q = (0, 1/2, 0)": [-11, 33, 42, 48, 53, 61, 66, 69, 94, 106, 117, 121, 131, 154, 154, 170, 181, 182, 187, 192, 201, 211, 227, 256, 257, 267, 269, 317, 321, 324, 337, 370, 389, 402, 433, 460], "q = (0, 0, 1/2)": [24, 28, 37, 47, 49, 66, 78, 85, 91, 96, 114, 124, 131, 148, 154, 158, 162, 181, 190, 200, 209, 214, 227, 247, 266, 266, 280, 292, 306, 326, 339, 340, 414, 415, 434, 451], "q = (0, 1/2, 1/2)": [27, 29, 55, 60, 60, 66, 80, 87, 88, 94, 113, 113, 139, 144, 164, 166, 169, 182, 184, 199, 202, 212, 219, 254, 265, 269, 279, 303, 318, 318, 321, 354, 399, 415, 434, 465]}, "dispersion_cm-1": {"(ζ, 0, 0)": {"ζ = 0": [0, 0, 0, 40, 53, 66, 74, 78, 97, 107, 107, 128, 137, 143, 145, 168, 172, 179, 198, 204, 212, 220, 227, 228, 268, 270, 279, 285, 315, 341, 342, 373, 380, 423, 433, 439], "ζ = 1/4*": [-9, 30, 34, 44, 50, 65, 80, 87, 94, 107, 111, 117, 134, 147, 161, 163, 175, 185, 187, 204, 208, 222, 226, 240, 266, 279, 286, 297, 313, 335, 339, 358, 388, 418, 436, 438], "ζ = 1/2": [-27, 29, 39, 55, 63, 71, 80, 85, 85, 104, 111, 116, 130, 140, 160, 172, 178, 181, 185, 198, 210, 222, 228, 255, 266, 281, 285, 295, 316, 337, 338, 382, 384, 411, 434, 439]}, "(0, ζ, 0)": {"ζ = 0": [0, 0, 0, 31, 50, 56, 66, 78, 104, 106, 107, 124, 137, 143, 162, 171, 172, 179, 183, 200, 212, 221, 227, 234, 270, 270, 279, 285, 313, 315, 341, 373, 391, 409, 433, 461], "ζ = 1/4*": [16, 24, 31, 38, 52, 54, 66, 76, 97, 106, 111, 124, 134, 146, 164, 166, 176, 183, 188, 199, 206, 211, 224, 247, 264, 269, 270, 304, 315, 322, 339, 371, 391, 405, 433, 461], "ζ = 1/2": [-11, 33, 42, 48, 53, 61, 66, 69, 94, 106, 117, 121, 131, 154, 154, 170, 181, 182, 187, 192, 201, 211, 227, 256, 257, 267, 269, 317, 321, 324, 337, 370, 389, 402, 433, 460]}, "(0, 0, ζ)": {"ζ = 0": [0, 0, 0, 34, 50, 66, 69, 78, 100, 107, 110, 120, 137, 143, 154, 172, 179, 181, 194, 204, 212, 215, 227, 227, 265, 270, 279, 279, 315, 318, 341, 373, 396, 413, 433, 452], "ζ = 1/4*": [15, 20, 33, 40, 60, 60, 71, 78, 93, 102, 116, 121, 134, 145, 153, 167, 170, 181, 191, 202, 210, 214, 227, 242, 260, 272, 277, 286, 311, 322, 339, 356, 407, 415, 433, 452], "ζ = 1/2": [24, 28, 37, 47, 49, 66, 78, 85, 91, 96, 114, 124, 131, 148, 154, 158, 162, 181, 190, 200, 209, 214, 227, 247, 266, 266, 280, 292, 306, 326, 339, 340, 414, 415, 434, 451]}}, "density_of_states": {"bin_width_cm-1": 25, "percent_of_modes": [2, 6, 9, 8, 8, 6, 8, 9, 6, 5, 5, 5, 6, 4, 2, 3, 3, 5, 1], "percent_imaginary": 1.3}, "mean_frequency_cm-1": null, "zero_point_energy_meV_per_atom": null, "vibrational_entropy_J_per_K_mol_atoms": null, "isochoric_heat_capacity_J_per_K_mol_atoms": null}, "structure": {"cell": {"a": 4.446, "b": 6.038, "c": 7.099, "alpha": 93.69, "beta": 75.26, "gamma": 91.35}, "sites": [["Ba", "1a", 0, 0, 0], ["Zn", "1b", 0, 0, 0.5], ["Sn", "2i", 0.3939, 0.5768, 0.2871], ["F", "2i", 0.0586, 0.766, 0.6608], ["F", "2i", 0.0573, 0.2865, 0.7211], ["F", "2i", 0.4212, 0.9409, 0.3227], ["F", "2i", 0.4898, 0.2873, 1.0001]], "relaxed_in": "r²SCAN+rVV10", "starting_structure": "a calculated one from the Alexandria database"}, "ground_state": {"method": "r²SCAN+rVV10", "program": "our DFT code", "energy_above_hull_meV_per_atom": 74, "magnetic_order": "none"}, "notes_on_the_results": {"notes": ["For the interpolation, each force constant, apart from the dipoles' part, which is summed by Ewald's method, is shared among its pair's periodic images, with weights that fall as the seventh power of their distance, and the shares are then adjusted to meet Born and Huang's conditions of rotational invariance and zero stress. That leaves the modes at the superlattice's own wavevectors as they were calculated.", "There are imaginary modes at 5 of the 8 wavevectors that were calculated. The lowest calculated mode is 37i cm⁻¹ at q = (1/2, 1/2, 1/2). It has 64% of its kinetic energy on F, 26% on Zn and 10% on Sn. F moves furthest. So the crystal would distort at 0 K, unless zero-point motion prevents it. Heat can make such a structure stable, which harmonic phonons can't show.", "The sums over the modes don't count as values, since they need every mode to be real. With every imaginary mode, which is 1.3% of all, taken as a real one of the same size, the sums over the zone give a mean frequency of 201 cm⁻¹, a zero-point energy of 37.5 meV per atom, and at 298 K an entropy of 33.1 and a heat capacity of 22.6 J/(K·mol of atoms).", "The dispersion's lines are in the reciprocal axes of the conventional cell, and run from Γ up to the wave that doubles the primitive cell. A point with * is interpolated, which is least sure for the lowest branches, and can make a real mode imaginary, or an imaginary one real. At ζ = 0 the longitudinal modes have their shift for that direction. On a superlattice under 10 Å across, a low mode with * can be off by half or more, as one was in our test of HfVGe.", "The remaining notes are on the crystal's structure and ground state.", "The crystal's relaxation moved far from the starting structure."]}, "run_times": {"this_property": ["Our DFT code, r²SCAN+rVV10 single point, 43 runs (12 atoms, 64 k-points): 16 to 18 s each on 4 vCPUs (AMD EPYC), summing to 12 min.", "Our DFT code, r²SCAN+rVV10 single point, 135 runs (24 atoms, 32 k-points): 7 to 15 s each on 16 vCPUs, summing to 23 min.", "Our DFT code, r²SCAN DFPT permittivity and Born charges with their ground state (12 atoms, 54 k-points, further k-points of its own for the field's response): 20 s on 16 vCPUs (AMD EPYC).", "phonopy, phonon spectrum and thermal properties from given force constants (12 atoms): 6 s on 4 vCPUs (AMD EPYC).", "phonopy, phonon spectrum and thermal properties from given force constants (12 atoms): 41 s on 1 vCPU (Intel Xeon).", "phonopy, phonon density of states from given force constants (12 atoms): 15 s on 1 vCPU (Intel Xeon).", "phonopy, phonon dispersion from given force constants (12 atoms): 1 s on 1 vCPU (Intel Xeon).", "Together these used 7.1 vCPU-hours."]}}